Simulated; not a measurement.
{"formula": "CaPdPtSi2", "space_group": "I-4m2", "property": "optical response and colour of a metal", "method": {"name": "r²SCAN", "program": "dft", "known_error": "In our tests on 21 metals, its reflectance near 633 nm missed the measured one by 4 percentage points in the median, but by 19 to 28 in copper, TiN and AuAl₂, and in an earlier test by 38 in VN."}, "notes": ["The spectrum is that of independent particles, without local fields or spin–orbit coupling. The free electrons' damping isn't calculated, but taken as 0.1 eV. The transitions between bands are smeared by 0.1 eV, and their lifetimes, which would smooth peaks and dips, are left out.", "A reflectance is a flat surface's at normal incidence, and the colour is that of its mirror reflection in daylight. They and ε are means over polarisations. The film is free-standing and has that mean ε, and the sunlight is AM1.5G. The sphere is far smaller than the wavelength, and a value for a range is a mean over photon energy.", "The lowest plasmon is taken as the first energy at which ε₁ rises through zero with an ε₂ under 2, or under 5 if that zero is sharp. The strongest peak of energy loss can lie far higher. Over 8 eV ε₁ often grazes zero, so the plasmon can be many eV wide, and another zero could have counted. Its energy hasn't been tested against measurement."], "values": {"unscreened_plasma_energy_of_free_electrons_eV": 5.22, "polarisation_of_plasmon_and_onset": "none, as they are those of the mean ε", "lowest_plasmon_eV": 16.25, "interband_onset_eV": null, "reflectance_percent": {"450 nm": 40, "550 nm": 58, "633 nm": 63, "650 nm": 62}, "permittivity_at_633_nm": {"ε1": -8.5, "ε2": 12}, "interband_ε2": {"0.5 eV": 56, "0.75 eV": 49, "1 eV": 38, "1.25 eV": 22, "1.5 eV": 16, "2 eV": 11, "3 eV": 6.7, "5 eV": 7.5}, "plasmonic_quality_−ε1/ε2_at_633_nm": 0.71, "colour_CIELAB": {"L*": 81, "a*": 1, "b*": 18, "C*": 18}, "sunlight_absorbed_by_an_opaque_piece_percent": 36, "daylight_through_a_10_nm_film_percent": 45, "width_of_hyperbolic_range_eV": 0.0, "absorption_of_a_small_sphere_in_water_um2_per_um3": {"400 to 700 nm": 32, "700 to 1350 nm": 5.1}, "mean_interband_ε2_from_800_to_2500_nm": 35}, "structure": {"cell": {"a": 4.196, "c": 9.862}, "sites": [["Ca", "2a", 0, 0, 0], ["Pd", "2c", 0, 0.5, 0.25], ["Pt", "2d", 0, 0.5, 0.75], ["Si", "4e", 0, 0, 0.3779]], "relaxed_in": "r²SCAN", "starting_structure": "a calculated one from the Alexandria database"}, "ground_state": {"method": "r²SCAN", "program": "dft", "energy_above_hull_meV_per_atom": 19, "magnetic_order": "none"}, "notes_on_the_results": {"notes": ["The mean ε₁ first rises through zero at 2.80 eV, but with an ε₂ of 6.2 that is too damped to count as a plasmon. The lowest zero that is sharp, or has little loss, is the plasmon at 16.25 eV.", "Up to 8 eV, the mean ε₂ of the transitions between bands has a local peak of 7.5 at 3.8 eV. It is already over 1 at 0.3 eV, the lowest energy that is looked at, so no onset is given. A clear window, in which it stays under 1 just above the plasmon, is looked for only where the plasmon lies under 5 eV.", "At 633 nm, by axis, ε is −6.8 + 13i across c and −12 + 11i along c. Depending on the polarisation, it reflects 60% across c and 71% along c, a contrast of 11 points.", "Between 0.5 and 5 eV, a small sphere of it in water absorbs with its most prominent peak at 2.74 eV, where its cross-section for each volume is 47 μm² per μm³ and ε is −3.1 + 3.5i for the polarisation that absorbs most. The sphere's plasmon needs ε₁ near −3.5 and a small ε₂.", "From 2.56 eV to 3.09 eV, ε₁ is negative for one polarisation and positive for another, and that is the widest of several such stretches. But to count as hyperbolic it has to be larger in size than ε₂ in both, and no such range is 0.05 eV wide. Within that stretch it comes nearest at 2.92 eV, where ε is 1.9 + 8.1i across c and −1.5 + 3.2i along c."]}, "run_times": {"this_property": ["r²SCAN single point with independent-particle optics (5 atoms, 864 k-points, 71 bands, k·p interpolation between the k-points): 64 s on 4 vCPUs (AMD EPYC)."]}}